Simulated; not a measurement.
{"property": "binding energies and charge levels of a defect pair", "host": "θ-Al₂O₃", "formula": "Al2O3", "space_group": "C2/m", "defect": "F on a site of O next to N on a site of O", "symbol": "F_O–N_O", "method": "The defects' values and the gaps are calculated by DFT, and not measured. The main ones are the hybrid HSE06's, with PBE0's and r²SCAN's beside them where those were obtained. The program is the DFT code, a plane-wave PAW code, at 420 eV, with one mean-value k-point in each supercell. In every functional the cell is held at r²SCAN's lattice, and the host's sites and the distances between them are r²SCAN's. At each charge r²SCAN relaxed many starts in the small cell (sites, bonds made or broken, spins and random moves), and the best of those in the main cell. HSE06 then relaxed the best few at the charges that might be stable, with further starts where a carrier might settle on one atom. PBE0, whose gap is wider, relaxed HSE06's lowest states again. Charged cells have Kumagai and Oba's correction (Phys. Rev. B 89, 195205), by our own code, with the static permittivity. Band edges are the perfect crystal's in the same functional, a hybrid's from a coarse mesh plus r²SCAN's change to a fine one, and they aren't shifted to the measured gap. As a check of the size, r²SCAN's lowest structures were relaxed again in the large cell. There is no spin–orbit coupling, dispersion term or vibrational energy. Each run's spin is collinear and fixed. Open shells with no net spin were tried only on dangling bonds in a covalent crystal, or where some moments had turned over by themselves. Holes on separate anions were mostly tried only with parallel spins, so their net spin is undecided.", "known_error": "Against 60 measured levels of pairs, most of them in Si and none a deep one in an oxide, this method's HSE06 missed by 0.09 eV on average and by at most 0.42, so close levels or spins may be in the wrong order, and 14 of the 60 came out metastable or at or beyond a band's edge. Against 18 measured binding energies HSE06 missed by 0.21 eV on average and by at most 0.74, nearly always binding too strongly. Other functionals' values weren't checked against measurements. Levels in wide-gap oxides and nitrides are probably less sure, since they move with the share of exact exchange. The large cell moved about 95% of r²SCAN's levels and bindings by 0.09 eV or less, though it tends to move a layered host's further. Searching 61 defects again, with three times the random moves, found a lower state in HSE06 for 5 of them, by 0.2 to 0.5 eV, and at 7 of 183 stable charges.", "definitions": "The two parts are nearest neighbours of their kinds of site, and an interstitial lies beside its partner or on an atom beside it. A binding energy is the separate parts' energy less the pair's, so it's positive where they attract. At a fixed charge the parts share it in the cheapest way that their counted states allow, which may leave a hole (h⁺) or an electron (e⁻) to the crystal. At a given Fermi level each has its own stable charge, and electrons come and go at that level. A neutral defect is the lowest of its neutral state and its charged ones with their carriers given to the crystal, at the band's edge or self-trapped. Each charge has the lowest sites, shape and spin that were found for it, so a level may join states on unlike sites. Levels are thermodynamic. Stable charges, structures and unlabelled values are HSE06's. A level at or just beyond an edge is of a localised state, and may lie inside the real gap, above all where HSE06's is too narrow. Another functional's values are for the same charges, from its own valence band, and may lie outside its own gap. They're left out where no such state was obtained in it, or its lowest isn't counted. A state isn't counted if a carrier has over 30% of its weight spread on the far half of the atoms, so shallow, hydrogen-like levels are missing, and such a donor or acceptor shows as charged across the gap. Nor is one in which the host breaks down at an extreme charge, by joining its anions with more holes than the parts bring or by further atoms leaving their sites, though most that have a milder charge's shape do count, as do most pairs with v_O at +2. Such states weren't searched in full. A state's energy is its cell's less the perfect cell's, with its electrons exchanged at the valence band's top and no reservoir for its atoms. Its nearest atoms are in Å from its middle. An atom's moment is the spin in its share of the cell, which can be a neighbour's dangling bond's. A small v is a vacancy.", "notes_with_values_in_HSE06_unless_they_name_another_method": ["Some of these results are doubtful; see the notes after them."], "band_gap_eV": {"HSE06": 6.57, "PBE0": 7.32, "r2SCAN": 5.55}, "binding_energies": {"at_fixed_charge": [{"reaction": "F_O(+1) + N_O(+1) → F_O–N_O(+2)", "binding_eV": {"HSE06": -0.48, "PBE0": -0.48, "r2SCAN": -0.48, "r2SCAN_in_the_large_cell": -0.49}}, {"reaction": "F_O(+1) + N_O(0) → F_O–N_O(+1)", "binding_eV": {"HSE06": 0.06, "PBE0": 0.06, "r2SCAN": 0.07, "r2SCAN_in_the_large_cell": 0.06}}, {"reaction": "F_O(+1) + N_O(-1) → F_O–N_O(0)", "binding_eV": {"HSE06": 0.88, "PBE0": 0.88, "r2SCAN": 0.88, "r2SCAN_in_the_large_cell": 0.87}}, {"reaction": "F_O(-1) + N_O(-1) → F_O–N_O(-2)", "binding_eV": {"HSE06": 0.11, "PBE0": 0.11, "r2SCAN": 0.11, "r2SCAN_in_the_large_cell": 0.13}}], "by_fermi_level_in_HSE06": [{"fermi_level": "the valence band's top", "reaction": "F_O(+1) + N_O(+3) + 2 e⁻ → F_O–N_O(+2)", "doubt": "Undecided, since in HSE06 it would move by -0.5 eV with the rearranged states that aren't counted.", "binding_eV": {"HSE06": -1.45}}, {"fermi_level": "mid-gap", "reaction": "F_O(+1) + N_O(-1) → F_O–N_O(0)", "binding_eV": {"HSE06": 0.88}}, {"fermi_level": "the conduction band's bottom", "reaction": "F_O(-1) + N_O(-1) → F_O–N_O(-2)", "binding_eV": {"HSE06": 0.11}}], "between_neutral_defects_in_HSE06": {"binding_eV": {"HSE06": 4.56}, "with_their_carriers_in_the_crystal": []}, "further_apart_in_r2SCAN": {"charge": 0, "about": "Some pairings beyond nearest neighbours, on the nearest pair's kinds of site, each relaxed once at its spin, with no search. A negative energy means that it's bound more strongly.", "pairings": [{"sites_apart_Å": 3.86, "energy_above_the_nearest_pair_eV": {"r2SCAN": 0.26}}, {"sites_apart_Å": 4.24, "energy_above_the_nearest_pair_eV": {"r2SCAN": 0.48}}]}}, "stable_charges_in_HSE06": [2, 1, 0, -2], "charge_transition_levels": [{"transition": "(+2/+1)", "above_valence_band_eV": {"HSE06": 0.76, "PBE0": 1.15, "r2SCAN": -0.28, "r2SCAN_in_the_large_cell": -0.27}, "below_conduction_band_in_HSE06_eV": 5.81}, {"transition": "(+1/0)", "above_valence_band_eV": {"HSE06": 1.83, "PBE0": 2.23, "r2SCAN": 1.09, "r2SCAN_in_the_large_cell": 1.1}, "below_conduction_band_in_HSE06_eV": 4.74}, {"transition": "(0/-2)", "above_valence_band_eV": {"HSE06": 6.47, "PBE0": 6.86, "r2SCAN": 5.68, "r2SCAN_in_the_large_cell": 5.66}, "below_conduction_band_in_HSE06_eV": 0.1}], "levels_of_metastable_charges_between": [{"transition": "(-1/-2)", "above_valence_band_eV": {"HSE06": 6.0, "r2SCAN": 5.29}, "below_conduction_band_in_HSE06_eV": 0.57}], "parts_alone": {"F_O": {"stable_charges_in_HSE06": [1, -1], "charge_transition_levels": [{"transition": "(+1/-1)", "above_valence_band_eV": {"HSE06": 6.08, "PBE0": 6.48, "r2SCAN": 5.29, "r2SCAN_in_the_large_cell": 5.29}, "below_conduction_band_in_HSE06_eV": 0.48}], "levels_of_metastable_charges_between": [{"transition": "(+1/0)", "above_valence_band_eV": {"HSE06": 6.33, "PBE0": 6.73, "r2SCAN": 5.46, "r2SCAN_in_the_large_cell": 5.45}, "below_conduction_band_in_HSE06_eV": 0.24}, {"transition": "(0/-1)", "above_valence_band_eV": {"HSE06": 5.83, "PBE0": 6.23, "r2SCAN": 5.13, "r2SCAN_in_the_large_cell": 5.13}, "below_conduction_band_in_HSE06_eV": 0.73}]}, "N_O": {"stable_charges_in_HSE06": [3, 2, 1, 0, -1], "charge_transition_levels": [{"transition": "(+3/+2)", "above_valence_band_eV": {"HSE06": 0.41, "PBE0": 0.79, "r2SCAN": -0.63, "r2SCAN_in_the_large_cell": -0.67}, "below_conduction_band_in_HSE06_eV": 6.16}, {"transition": "(+2/+1)", "above_valence_band_eV": {"HSE06": 0.57, "PBE0": 0.96, "r2SCAN": -0.34, "r2SCAN_in_the_large_cell": -0.33}, "below_conduction_band_in_HSE06_eV": 6.0}, {"transition": "(+1/0)", "above_valence_band_eV": {"HSE06": 1.3, "PBE0": 1.69, "r2SCAN": 0.27, "r2SCAN_in_the_large_cell": 0.28}, "below_conduction_band_in_HSE06_eV": 5.27}, {"transition": "(0/-1)", "above_valence_band_eV": {"HSE06": 2.65, "PBE0": 3.05, "r2SCAN": 1.9, "r2SCAN_in_the_large_cell": 1.9}, "below_conduction_band_in_HSE06_eV": 3.92}]}}, "states": [{"method": "HSE06", "charge": 4, "stable_for_fermi_levels_eV": null, "net_spin_μB": 0, "structure": "One F lies on a 3-fold site of O, with 3 Al at 1.75 to 2.00 Å. One N lies between the sites, with 2 O at 1.45 Å and 2 Al at 1.92 to 2.03 Å. A 4-fold site of O is empty, 3.24 Å from the F and 1.43 Å from the N. Those two atoms are 2.53 Å apart.", "energy_eV": {"HSE06": -58.055}, "of_which_Kumagai_Oba_correction_eV": 2.993}, {"method": "HSE06", "charge": 3, "stable_for_fermi_levels_eV": null, "net_spin_μB": 1, "structure": "One F lies on a 4-fold site of O, with 4 Al at 1.80 to 2.17 Å. One N lies 0.84 Å from a 3-fold site of O, with 1 O at 1.36 Å and 2 Al at 1.88 to 2.08 Å. Those two atoms are 2.65 Å apart. Of the host's other atoms, these have drawn apart: Al–O from 1.87 to 2.95 Å. Its largest moments, in μB, are 0.69 on N and 0.21 on O.", "energy_eV": {"HSE06": -58.036}, "of_which_Kumagai_Oba_correction_eV": 1.737}, {"method": "HSE06", "charge": 2, "stable_for_fermi_levels_eV": [0.0, 0.76], "net_spin_μB": 0, "structure": "One F lies on a 3-fold site of O, with 3 Al at 1.82 to 2.11 Å. One N lies 0.54 Å from a 3-fold site of O, with 1 O at 1.56 Å and 3 Al at 1.92 to 1.96 Å. Those two atoms are 2.98 Å apart.", "energy_eV": {"HSE06": -58.551}, "of_which_Kumagai_Oba_correction_eV": 0.767, "nearest_atoms": ["F -1.09 0.72 0.71", "N 1.09 -0.72 -0.71", "O 1.40 -0.71 -2.24", "Al -0.69 0.75 2.49", "Al 2.01 -2.22 0.04", "Al 2.01 0.78 0.04", "Al -0.87 -0.82 -0.67", "Al -0.80 2.33 -0.61", "O -0.73 0.78 -1.81"], "next_state_found": {"method": "HSE06", "higher_by_eV": {"HSE06": 0.25}, "net_spin_μB": 0, "structure": "One F lies on a 3-fold site of O, with 3 Al at 1.82 to 2.21 Å. One N lies 0.57 Å from a 3-fold site of O, with 1 O at 1.55 Å and 3 Al at 1.90 to 1.99 Å. Those two atoms are 3.48 Å apart."}}, {"method": "HSE06", "charge": 1, "stable_for_fermi_levels_eV": [0.76, 1.83], "net_spin_μB": 1, "structure": "One F lies on a 3-fold site of O, with 3 Al at 1.80 to 2.17 Å. One N lies on a 3-fold site of O, with 3 Al at 1.83 to 1.88 Å. Those two atoms are 2.78 Å apart. Its largest moments, in μB, are 0.85 on N.", "energy_eV": {"HSE06": -57.787}, "of_which_Kumagai_Oba_correction_eV": 0.196, "nearest_atoms": ["F -1.08 0.74 0.46", "N 1.08 -0.74 -0.46", "Al -0.60 0.71 2.20", "Al 2.10 0.75 -0.17", "Al 2.09 -2.25 -0.17", "Al -0.74 -0.88 -0.92", "Al -0.69 2.27 -0.90", "O -0.59 0.72 -2.10", "O 1.63 -0.76 -3.02"], "next_state_found": {"method": "HSE06", "higher_by_eV": {"HSE06": 0.06}, "net_spin_μB": 1, "structure": "One F lies on a 3-fold site of O, with 3 Al at 1.81 to 2.13 Å. One N lies on a 3-fold site of O, with 3 Al at 1.80 to 1.92 Å. Those two atoms are 2.79 Å apart. Its largest moments, in μB, are 0.84 on N."}}, {"method": "HSE06", "charge": 0, "stable_for_fermi_levels_eV": [1.83, 6.47], "net_spin_μB": 0, "structure": "One F lies on a 3-fold site of O, with 3 Al at 1.76 to 2.19 Å. One N lies on a 4-fold site of O, with 4 Al at 1.82 to 1.91 Å. Those two atoms are 2.67 Å apart.", "energy_eV": {"HSE06": -55.953}, "of_which_Kumagai_Oba_correction_eV": 0, "nearest_atoms": ["F -0.27 0.00 1.31", "N 0.27 0.00 -1.31", "Al 0.26 0.00 2.98", "Al 1.55 0.00 -2.60", "Al 0.17 1.53 -0.20", "Al 0.17 -1.53 -0.20", "Al -1.50 0.00 -2.01", "O -1.73 -1.51 -0.63", "O -1.73 1.51 -0.63"], "next_state_found": {"method": "HSE06", "higher_by_eV": {"HSE06": 0.23}, "net_spin_μB": 0, "structure": "One F lies on a 3-fold site of O, with 3 Al at 1.78 to 2.21 Å. One N lies on a 4-fold site of O, with 4 Al at 1.80 to 1.95 Å. Those two atoms are 2.86 Å apart."}}, {"method": "HSE06", "charge": -1, "stable_for_fermi_levels_eV": null, "net_spin_μB": 1, "structure": "One F lies 0.30 Å from a 3-fold site of O, with 3 Al at 1.82 to 2.35 Å. One N lies on a 4-fold site of O, with 4 Al at 1.81 to 1.91 Å. Those two atoms are 2.59 Å apart. Its largest moments, in μB, are 0.28 on Al and 0.22 on Al.", "energy_eV": {"HSE06": -49.019}, "of_which_Kumagai_Oba_correction_eV": 0.175}, {"method": "HSE06", "charge": -2, "stable_for_fermi_levels_eV": [6.47, 6.57], "net_spin_μB": 0, "structure": "One N lies on a 4-fold site of O, with 4 Al at 1.81 to 1.90 Å. One F lies between the sites, with 2 Al at 1.83 Å and 5 O at 2.32 to 2.36 Å. A 3-fold site of O is empty, 2.46 Å from the N and 1.59 Å from the F. Those two atoms are 3.02 Å apart.", "energy_eV": {"HSE06": -43.015}, "of_which_Kumagai_Oba_correction_eV": 0.751, "nearest_atoms": ["N 0.83 0.00 -1.55", "F -1.20 0.00 0.69", "Al 0.83 0.00 2.35", "Al 2.11 0.00 -2.83", "Al -2.37 -1.37 0.37", "Al -2.37 1.37 0.37", "Al -0.92 0.00 -2.27", "Al 0.73 1.45 -0.33", "Al 0.72 -1.45 -0.33", "O -1.18 -1.61 -0.97", "O -1.18 1.61 -0.97", "O -2.18 1.53 2.13", "O -2.18 -1.53 2.13", "O -3.47 0.00 0.03"], "next_state_found": {"method": "HSE06", "higher_by_eV": {"HSE06": 0.29}, "net_spin_μB": 0, "structure": "One F lies between the sites, with 3 Al at 1.76 to 2.26 Å and 2 O at 2.22 to 2.26 Å. One N lies on a 4-fold site of O, with 4 Al at 1.80 to 1.94 Å. A 3-fold site of O is empty, 1.68 Å from the F and 2.73 Å from the N. Those two atoms are 2.79 Å apart."}}, {"method": "HSE06", "charge": -3, "stable_for_fermi_levels_eV": null, "net_spin_μB": 1, "structure": "One F lies between the sites, with 2 Al at 1.85 to 1.86 Å and 6 O at 2.31 to 2.39 Å. One N lies on a 4-fold site of O, with 4 Al at 1.79 to 1.92 Å. A 3-fold site of O is empty, 4.01 Å from the F and 2.80 Å from the N. Those two atoms are 3.11 Å apart. Of the host's other atoms, these have drawn together: Al–O from 3.14 to 2.01 Å. Its largest moments, in μB, are 0.30 on Al and 0.23 on Al.", "energy_eV": {"HSE06": -35.407}, "of_which_Kumagai_Oba_correction_eV": 1.61}], "search": {"charges_tried": [-4, -3, -2, -1, 0, 1, 2, 3, 4], "r2SCAN_relaxations_in_the_small_cell": 576, "r2SCAN_relaxations_in_the_main_cell": 67, "HSE06_relaxations": 35}, "host_crystal": {"lattice": "relaxed in r²SCAN", "primitive_cell_Å": ["0.0000 2.9092 0.0000", "-1.3529 0.0000 5.4543", "5.9033 -1.4546 -0.0127"], "atoms_Å": ["Al 0.6674 0.0000 1.6106", "Al 3.8830 1.4546 3.8310", "Al 3.7904 0.0000 0.9883", "Al 0.7599 1.4546 4.4533", "O 1.0732 0.0000 3.3170", "O 3.4771 1.4546 2.1246", "O 1.9574 0.0000 0.3608", "O 2.5929 1.4546 5.0808", "O 4.8216 0.0000 4.1177", "O -0.2713 1.4546 1.3239"], "static_permittivity_in_r2SCAN_xx_yy_zz": [8.1, 8.5, 8.4], "supercells": {"small": {"atoms": 100, "nearest_image_Å": 10.2}, "main": {"atoms": 190, "nearest_image_Å": 12.9, "matrix": [[4, -1, 0], [1, -1, -2], [3, 2, 1]], "k_point": [0.188, 0.353, 0.25]}, "large": {"atoms": 380, "nearest_image_Å": 16.2}}}, "notes_on_the_results": {"notes_with_values_in_HSE06_unless_they_name_another_method": ["F_O–N_O(+4) has a state in which atoms of the host have joined or left their sites, which isn't counted, whether the host or a guest holds the further holes. It would lie under the less positive charges for a Fermi level below 0.05 eV.", "N_O(+4) has a state in which atoms of the host have joined or left their sites, which isn't counted, whether the host or a guest holds the further holes. It would lie under the less positive charges for a Fermi level below 0.47 eV.", "N_O(+5) has a state in which atoms of the host have joined or left their sites, which isn't counted, whether the host or a guest holds the further holes. It would lie under the less positive charges for a Fermi level below 0.30 eV."]}, "run_times": ["search of many r²SCAN relaxations, four at a time, in the small cell, 12 runs (100 atoms): 671 to 1,788 s each on 16 vCPUs (AMD EPYC, Intel Xeon).", "r²SCAN relaxation, in the main cell, 71 runs: 33 to 263 s each on 8 vCPUs (AMD EPYC, Intel Xeon).", "HSE06 band edges, in the primitive cell (10 atoms): 11 s on 32 vCPUs (AMD EPYC).", "r²SCAN band edges, in the primitive cell, 2 runs (10 atoms): 6 to 38 s each on 32 vCPUs (AMD EPYC).", "HSE06 relaxation, in the main cell, 36 runs: 5 to 18 s each on one H100.", "r²SCAN relaxation, in the large cell, 5 runs: 4 to 8 s each on one H100.", "PBE0 relaxation, in the main cell, 5 runs: 5 to 7 s each on one H100.", "PBE0 band edges, in the primitive cell (10 atoms): 12 s on 32 vCPUs (AMD EPYC)."]}